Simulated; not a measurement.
{"formula": "IrPdSn2", "space_group": "Pmc2_1", "property": "optical response and colour of a metal", "method": {"name": "r²SCAN", "program": "dft", "known_error": "In our tests on 21 metals, its reflectance near 633 nm missed the measured one by 4 percentage points in the median, but by 19 to 28 in copper, TiN and AuAl₂, and in an earlier test by 38 in VN."}, "notes": ["The spectrum is that of independent particles, without local fields or spin–orbit coupling. The free electrons' damping isn't calculated, but taken as 0.1 eV. The transitions between bands are smeared by 0.1 eV, and their lifetimes, which would smooth peaks and dips, are left out.", "A reflectance is a flat surface's at normal incidence, and the colour is that of its mirror reflection in daylight. They and ε are means over polarisations. The film is free-standing and has that mean ε, and the sunlight is AM1.5G. The sphere is far smaller than the wavelength, and a value for a range is a mean over photon energy.", "The lowest plasmon is taken as the first energy at which ε₁ rises through zero with an ε₂ under 2, or under 5 if that zero is sharp. The strongest peak of energy loss can lie far higher. Over 8 eV ε₁ often grazes zero, so the plasmon can be many eV wide, and another zero could have counted. Its energy hasn't been tested against measurement."], "structure": {"cell": {"a": 4.005, "b": 6.708, "c": 5.771}, "sites": [["Ir", "2a", 0, 0.0314, 0], ["Pd", "2b", 0.5, 0.4595, 0.0122], ["Sn", "2a", 0, 0.3327, 0.3002], ["Sn", "2b", 0.5, 0.1554, 0.7147]], "relaxed_in": "r²SCAN", "starting_structure": "a guess, made by putting other elements into another crystal's structure, and relaxing or resizing it with learned potentials"}, "values": {"unscreened_plasma_energy_of_free_electrons_eV": 4.22, "least_unscreened_plasma_energy_over_polarisations_eV": 3.27, "polarisation_of_plasmon_and_onset": "along a", "lowest_plasmon_eV": 15.54, "interband_onset_eV": null, "reflectance_percent": {"450 nm": 48, "550 nm": 51, "633 nm": 57, "650 nm": 57}, "permittivity_at_633_nm": {"ε1": -3.3, "ε2": 19}, "interband_ε2": {"0.5 eV": 34, "0.75 eV": 45, "1 eV": 53, "1.25 eV": 32, "1.5 eV": 23, "2 eV": 18, "3 eV": 14, "5 eV": 10}, "plasmonic_quality_−ε1/ε2_at_633_nm": 0.17, "colour_CIELAB": {"L*": 77, "a*": 3, "b*": 4, "C*": 5}, "sunlight_absorbed_by_an_opaque_piece_percent": 42, "daylight_through_a_10_nm_film_percent": 29, "width_of_hyperbolic_range_eV": 0.0, "absorption_of_a_small_sphere_in_water_um2_per_um3": {"400 to 700 nm": 15, "700 to 1350 nm": 4.8}, "mean_interband_ε2_from_800_to_2500_nm": 39}, "ground_state": {"method": "r²SCAN", "program": "dft", "energy_above_hull_meV_per_atom": 0, "magnetic_order": "none"}, "notes_on_the_results": {"notes": ["The free electrons' plasma energy is 4.22 eV (5.2 along a, 4.0 along b and 3.3 along c). The plasmon is given for light polarised along a, where the crystal conducts best. That polarisation's ε₁ first rises through zero at 0.61 eV, but with an ε₂ of 63 that is too damped to count as a plasmon. The lowest zero that is sharp, or has little loss, is the plasmon at 15.54 eV.", "Up to 8 eV, the mean ε₂ of the transitions between bands has a local peak of 56 at 0.9 eV. For light polarised along a, the ε₂ of the transitions between bands is already over 1 at 0.3 eV, the lowest energy that is looked at, so no onset is given. A clear window, in which it stays under 1 just above the plasmon, is looked for only where the plasmon lies under 5 eV.", "At 633 nm, by axis, ε is −12 + 16i along a, −3.2 + 28i along b and 5.8 + 13i along c. Depending on the polarisation, it reflects 69% along a, 61% along b and 41% along c, a contrast of 28 points.", "The absorption of a small sphere of it in water has no strong, clear peak between 0.5 and 5 eV, but rises to 50 μm² per μm³ by 5 eV. The sphere's plasmon needs ε₁ near −3.5 and a small ε₂.", "From 0.90 eV to 4.78 eV, ε₁ is negative for one polarisation and positive for another, and that is the widest of several such stretches. But to count as hyperbolic it has to be larger in size than ε₂ in both, and no such range is 0.05 eV wide. Within that stretch it comes nearest at 2.15 eV, where ε is −8.1 + 13i along a, −5.6 + 21i along b and 6.5 + 10i along c."]}, "run_times": {"this_property": ["r²SCAN single point with independent-particle optics (8 atoms, 400 k-points, 200-point k-mesh for the optics, 130 bands, k·p interpolation between the k-points): 2.3 min on 4 vCPUs (AMD EPYC)."]}}